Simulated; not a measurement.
{"formula": "LiCrMo2O8", "space_group": "P-1", "property": "band gap and magnetic moments under pressure", "method": {"name": "r²SCAN+U (U = 1 eV on Cr and 2.7 eV on Mo), from cells of slightly less and more volume with the shape and atoms relaxed, at 0 K", "program": "dft", "known_error": "In our tests of r²SCAN on nine mostly stiff crystals without moments, the gap's dE/d ln V was on average 1.0 eV from the measured one and its dE/dP 7 meV per GPa, though a soft crystal's error per GPa can be many times that, and those tests say nothing of a magnet's slopes."}, "notes": ["The remaining notes are on the crystal's structure and ground state.", "In our tests on oxides, the gap in r²SCAN with a U missed measured ones by 0.5 eV on average, and was about as often too wide as too narrow.", "r²SCAN+U can choose the wrong magnetic order, or give one to a crystal that really has none."], "caution": "Some of these results are doubtful; see the notes after them.", "values": {"gap_slope_with_pressure_meV_per_GPa": null, "gap_slope_with_log_volume_eV": null, "least_direct_gap_slope_with_log_volume_eV": null, "log_moment_slope_with_log_volume": 0.05, "hydrostatic_bulk_modulus_GPa": 47.8}, "structure": {"cell": {"a": 6.704, "b": 7.147, "c": 7.251, "alpha": 91.08, "beta": 110.11, "gamma": 105.51}, "sites": [["Li", "2i", 0.2268, 0.0495, 0.2443], ["Cr", "2i", 0.4088, 0.6006, 0.8231], ["Mo", "2i", 0.176, 0.5313, 0.2815], ["Mo", "2i", 0.3315, 0.0747, 0.7834], ["O", "2i", 0.0936, 0.9821, 0.8327], ["O", "2i", 0.1167, 0.5529, 0.8502], ["O", "2i", 0.2402, 0.5346, 0.5389], ["O", "2i", 0.2493, 0.0755, 0.5329], ["O", "2i", 0.282, 0.7714, 0.2427], ["O", "2i", 0.3087, 0.3657, 0.2194], ["O", "2i", 0.4234, 0.3393, 0.8887], ["O", "2i", 0.4802, 0.8863, 0.8405]], "relaxed_in": "r²SCAN+U (U = 1 eV on Cr and 2.7 eV on Mo)", "starting_structure": "a calculated one from the Materials Project"}, "ground_state": {"method": "r²SCAN+U", "program": "dft", "energy_above_hull_meV_per_atom": 0, "band_gap_eV": 2.73, "magnetic_order": "antiferromagnetic"}, "notes_on_the_results": {"notes": ["With 2% less and more volume (steps of 0.02 in ln V), and the shape and atoms relaxed, in the same magnetic order, the pressure changes by +0.93 and −0.98 GPa, which is a bulk modulus of 47.8 GPa. Each 1% of volume changes a by 0.15%, b by −0.11% and c by 0.92%, and the angles too.", "The r²SCAN+U gap changes by −92 meV when squeezed and by +71 meV when stretched. Those make no single slope. The squeezed side alone gives a dE/d ln V of 4.62 eV and the stretched side 3.57, and neither counts as a result.", "The least direct gap changes by −85 meV when squeezed and by +68 meV when stretched. Those make no single slope. The squeezed side alone gives a dE/d ln V of 4.25 eV and the stretched side 3.40, and neither counts as a result.", "The integral of the spin density's size, which is 0.26 μB per atom, changes by −0.10% when squeezed and by +0.11% when stretched, so d ln m/d ln V is 0.05."]}, "run_times": {"this_property": ["r²SCAN+U relaxation in a fixed cell, 11 runs (48 atoms, 60 k-points, spin-polarised): from 59 s (4 steps) to 2.6 min (7 steps) on 16 vCPUs (AMD EPYC), summing to 22 min.", "r²SCAN+U single point with band energies, 3 runs (48 atoms, 60 k-points, spin-polarised): from 61 s (bands at 38 k-points) to 2.1 min (bands at 66 k-points) on 16 vCPUs (AMD EPYC), summing to 4.5 min.", "Together these used 6.9 vCPU-hours."]}}